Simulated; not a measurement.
{"formula": "Cd(BrO3)2·2H2O", "space_group": "P2_12_12_1", "property": "spin–orbit splittings at the band edges", "method": {"name": "r²SCAN with spin–orbit coupling", "program": "dft", "known_error": "In our tests on 11 semiconductors with no atom heavier than tellurium, r²SCAN's split-off energies were typically 5% under the measured ones (in Carrier and Wei, arXiv:cond-mat/0403409), while its gaps are usually too narrow, and its spin splittings have had only one test against measurement (Sakano et al., arXiv:1205.3005)."}, "notes": ["The bands, and so the gap, were made self-consistent with spin–orbit coupling, with no atom moved.", "Coordinates of k are in the reciprocal axes of the conventional cell.", "The remaining notes are on the crystal's structure and ground state.", "The gap in r²SCAN+rVV10 is typically 20 to 30% too narrow, by our tests."], "caution": "The crystal's structure or ground state is in some doubt; see the notes after the results.", "structure": {"cell": {"a": 6.038, "b": 9.138, "c": 12.322}, "sites": [["Cd", "4a", 0.0626, 0.0785, 0.283], ["H", "4a", 0.1451, 0.4735, 0.6155], ["H", "4a", 0.1391, 0.9154, 0.0999], ["H", "4a", 0.2407, 0.9346, 0.5803], ["H", "4a", 0.3025, 0.5911, 0.5746], ["Br", "4a", 0.1737, 0.6499, 0.8848], ["Br", "4a", 0.2043, 0.2114, 0.8863], ["O", "4a", 0.0756, 0.7883, 0.3034], ["O", "4a", 0.1099, 0.7566, 0.7798], ["O", "4a", 0.0882, 0.2701, 0.4236], ["O", "4a", 0.19, 0.7646, 0.51], ["O", "4a", 0.1539, 0.0312, 0.8859], ["O", "4a", 0.2454, 0.5086, 0.3313], ["O", "4a", 0.2981, 0.4864, 0.5913], ["O", "4a", 0.2414, -0.0144, 0.1327]], "relaxed_in": "r²SCAN+rVV10", "starting_structure": "a calculated one from the Materials Project"}, "values": {"r²SCAN_gap_without_the_coupling_eV": 4.77, "r²SCAN_gap_with_the_coupling_eV": 4.74, "valence_top_at": "near k = (0.08, 0, 0.17)", "conduction_bottom_at": "near k = (0, 0.42, 0)", "valence_spin_splitting_meV": 4, "valence_spin_splitting_coefficient_α_eV_Å": "under 0.05", "conduction_spin_splitting_meV": 13, "conduction_spin_splitting_coefficient_α_eV_Å": 0.21}, "ground_state": {"method": "r²SCAN+rVV10", "program": "dft", "energy_above_hull_meV_per_atom": 99, "magnetic_order": "none"}, "notes_on_the_results": {"notes": ["Without the coupling, neither edge is a threefold level that lies clear of the other bands, so no split-off energy is given.", "Spins at the valence edge: the band's two branches lie 4.2 meV apart. The edge lies 0.121 Å⁻¹ from Γ, where time reversal makes them meet, and 1.6 meV higher than the band there. Near Γ they have no splitting that is linear in k, or one with a coefficient under 0.05 eV Å. The fit gives about 0.023, which is too small to be resolved here.", "Spins at the conduction edge: the band's two branches lie 13 meV apart. The edge lies 0.057 Å⁻¹ from the zone-boundary point k = (0, 0.5, 0), where time reversal makes them meet, and 5.1 meV lower than the band there. Near that point they part by 2αk, with a linear coefficient α of 0.21 eV Å along [0 1 0] and next to nothing across it. The spins keep mostly to one axis, along [0 1 0]. Their component along it makes up 100% of their squared length, with each direction of k weighted by its splitting squared. Rashba's pattern makes up 0% of the spins' squared length, with the same weights.", "The remaining notes are on the crystal's structure and ground state.", "The crystal's relaxation moved far from the starting structure."]}, "run_times": {"this_property": ["r²SCAN single point (60 atoms, 16 k-points): 39 s on 4 vCPUs (AMD EPYC).", "r²SCAN single point (60 atoms, 60 k-points): 26 s on 16 vCPUs (AMD EPYC).", "r²SCAN single point with band energies, 3 runs (60 atoms, 16 k-points): from 22 s (bands at 7 k-points) to 72 s (bands at 55 k-points) on 16 vCPUs (AMD EPYC), summing to 2.1 min.", "r²SCAN+SOC single point with band energies (60 atoms, 16 k-points, with a search for the band edges over many further k-points): 5.3 min on 16 vCPUs (AMD EPYC).", "Together these used 2.1 vCPU-hours."]}}